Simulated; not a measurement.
{"material": "amorphous SiO₂/largely crystalline HfO₂ with an oxide layer of 75% Tb and 25% Pr", "family": "dipole layers between amorphous silica and largely crystalline hafnia", "design": {"dopant": "Pr", "codopant": "Tb", "share": 75}, "added_cations_1e14_per_cm2": {"Pr": 1.81, "Tb": 5.44}, "method": "Learned potentials made this structure. NEP89 quenched the two films, and PET-MAD relaxed them, and then, with every mass set to 25 u, melted the middle of the stack at 5000 K, held it at 3200 K for 4.5 ps, cooled it to 1400 K in 9 ps and then to 100 K, and relaxed it. r²SCAN in our DFT code at 500 eV (PAW, Γ point, dipole correction) then relaxed it for up to 12 steps, towards 0.12 eV/Å. Atoms tagged 0 stayed where the potentials put them, and those tagged 2 moved as one body. The undoped stacks' and crystalline oxides' values were calculated beforehand in our DFT code, with the same PAW files. A threshold shift is the vacuum step of a blank, which is the same stack with a layer of HfO₂, less this stack's. The learned potential is poor for open 4f shells, so it melted La in place of Pr, and only the DFT relaxation tells the two apart. There Pr is trivalent, with its 4f electrons held in the core, so their levels are left out of the gap. The learned potential is poor for open 4f shells, so it melted Y in place of Tb, and only the DFT relaxation tells the two apart. There Tb is trivalent, with its 4f electrons held in the core, so their levels are left out of the gap.", "check_against_measurements": "This method missed its check: for six elements, differences between mean shifts were 0.32 V off, where 0.25 was allowed and predicting no change gives 0.44. That supports a large change's direction, and not its size. The other quantities are unchecked. No measured shift was compared for Pr. No measured shift was compared for Tb.", "limits": "There is no silicon channel, gate metal or fixed charge, and the layer was put at the interface by hand. The potentials have no explicit long-range electrostatics. PET-MAD's energies favour large dipoles more than r²SCAN's do, so it probably exaggerates differences between layers. The slab's free faces can set its gap. The melt's height is fixed by an assumed volume for each oxide, which the added thickness mostly repeats.", "note": "This is one small glass. Its step scatters from glass to glass by 0.6 to 1.2 V, depending on the layer, so only the mean of many is a prediction. A state's shares are as our DFT code divides it among the atoms, and another division would give other shares.", "caution": "Some of these results are doubtful; see the notes after them.", "zero_of_the_shifts": "The blank only adds HfO₂ to HfO₂, which should shift nothing, yet its vacuum step lies 0.26 ± 0.05 V from that of the stack with no layer, for an unknown cause. So the zero of these shifts is unsure by about that much, and those from the blank were mostly more negative than the measured ones.", "threshold_shift_of_all_cells_V": {"mean": -0.464, "standard_error": 0.074, "cells": 128, "mean_from_the_stack_with_no_layer": -0.199}, "r2SCAN": {"vacuum_step_hafnia_less_silica_eV": -1.364, "slab_gap_eV": 4.212, "highest_filled_state_shares": {"O": 0.95, "Si": 0.02, "Hf": 0.01, "Pr": 0.01, "Tb": 0.02}, "lowest_empty_state_shares": {"O": 0.4, "Si": 0.0, "Hf": 0.6, "Pr": 0.0, "Tb": 0.0}, "threshold_shift_V": -0.458, "largest_force_left_eV_per_angstrom": 0.095, "dopants": {"Pr": {"effective_coordination_number": 5.28, "oxygen_bond_angstrom": 2.406, "share_of_its_oxygens_on_Si": 0.82, "share_of_its_oxygens_on_Hf": 0.55}, "Tb": {"effective_coordination_number": 5.24, "oxygen_bond_angstrom": 2.275, "share_of_its_oxygens_on_Si": 0.62, "share_of_its_oxygens_on_Hf": 0.5}}, "Si_O_Si_bridges": 37, "oxygens_on_one_Si": 22, "O_O_bonds": 0}, "structure_from_the_learned_potentials": {"cell_angstrom": [10.5, 10.5, 29.0], "elements": "O O Si O O O O O O Si Si Si Si O O Si O Si O O O Si Si O O Si O O Si O O O O Si O Si Si O O Si O O O O O O O O Si O O O Si O O O O Si Si Si Si O Si Si O O O O O Si O O Hf O O Hf O Hf Hf O O O Hf Hf O O Hf O Hf O Hf O O O Hf O Hf O O O O O Hf O O O O O O O O O O O O O O O O Hf O O Hf Hf O O O Hf O O Hf Hf O O O Hf O O Hf Hf O Hf Hf Hf Pr O Tb Tb O Tb O O Pr O Tb O O O Tb Tb O O O O", "tags": "11001001010010001110111011101010100111100110100101100101011000010011101021212121212121112222221211111221222211121111211111121122221122221221212211111111111111111111", "positions_angstrom": [[1.039, 3.095, 17.11], [4.333, 8.295, 9.817], [0.344, 5.976, 6.104], [9.718, 9.804, 5.293], [4.069, 3.755, 10.414], [4.152, 6.838, 7.791], [7.251, 0.693, 5.177], [8.95, 5.098, 11.023], [0.529, 8.757, 7.411], [5.563, 0.399, 10.553], [0.458, 9.596, 8.783], [3.5, 6.407, 6.364], [8.487, 3.498, 10.85], [6.832, 5.11, 6.654], [0.654, 3.058, 7.836], [5.507, 4.121, 6.522], [6.759, 10.203, 9.676], [9.741, 8.531, 11.304], [7.858, 5.996, 8.891], [6.113, 8.684, 7.797], [3.069, 2.03, 12.351], [5.475, 3.368, 9.659], [7.788, 6.226, 10.51], [4.323, 5.068, 5.907], [7.349, 8.685, 13.822], [3.218, 9.362, 10.414], [4.367, 4.905, 15.172], [5.189, 3.599, 8.03], [0.49, 2.139, 9.156], [5.562, 2.706, 5.65], [6.323, 6.308, 11.16], [8.28, 10.356, 7.38], [8.574, 2.986, 12.389], [6.818, 10.139, 8.063], [4.544, 0.043, 5.261], [7.515, 10.129, 14.653], [2.732, 3.102, 11.186], [3.332, 7.092, 16.352], [9.834, 8.949, 9.706], [5.759, 1.071, 5.814], [3.595, 9.379, 7.411], [4.515, 7.372, 14.076], [5.784, 1.923, 10.268], [9.48, 6.137, 7.034], [4.009, 0.231, 10.067], [8.721, 3.647, 7.384], [3.735, 7.748, 5.402], [1.805, 9.28, 9.696], [0.486, 8.895, 5.777], [9.599, 2.582, 9.991], [8.371, 7.625, 11.182], [1.92, 6.02, 6.582], [4.563, 8.34, 8.215], [10.167, 7.548, 16.45], [1.916, 9.595, 5.332], [7.046, 3.84, 10.085], [0.292, 7.362, 5.208], [3.608, 6.297, 14.921], [5.03, 3.436, 15.187], [8.717, 0.44, 5.909], [3.476, 9.358, 5.783], [0.119, 4.393, 5.625], [10.071, 3.192, 6.62], [10.326, 2.748, 16.108], [9.642, 1.796, 5.907], [0.574, 0.648, 8.407], [0.354, 7.604, 12.097], [5.703, 10.347, 12.061], [3.917, 2.315, 15.543], [8.234, 5.179, 7.521], [9.643, 9.95, 12.044], [5.866, 0.78, 7.41], [6.589, 5.989, 22.296], [6.41, 7.519, 16.61], [4.84, 7.102, 22.005], [8.338, 10.184, 19.598], [6.588, 4.616, 23.768], [4.718, 4.16, 19.639], [1.341, 3.325, 23.396], [4.474, 8.196, 18.632], [3.091, 4.616, 23.767], [6.536, 0.66, 20.186], [8.34, 8.575, 23.392], [10.271, 7.034, 18.383], [1.342, 9.83, 21.81], [2.772, 3.186, 19.515], [8.384, 4.597, 19.718], [9.932, 3.392, 19.562], [3.089, 5.989, 22.294], [3.089, 9.866, 23.768], [10.09, 0.742, 22.292], [10.09, 4.618, 23.769], [3.09, 2.175, 23.823], [6.59, 7.425, 23.821], [1.245, 9.911, 19.591], [1.341, 4.58, 21.813], [10.391, 9.753, 16.397], [10.107, 5.921, 20.18], [6.549, 5.737, 20.2], [1.286, 5.64, 18.117], [8.434, 9.535, 15.888], [8.338, 4.58, 21.814], [8.34, 3.325, 23.396], [8.334, 6.148, 18.24], [10.09, 2.177, 23.82], [3.089, 7.425, 23.819], [4.84, 1.854, 22.006], [10.09, 7.428, 23.82], [8.757, 3.068, 16.441], [3.332, 9.91, 14.772], [9.796, 9.002, 18.659], [8.338, 9.83, 21.808], [1.476, 0.001, 17.693], [10.143, 0.499, 20.216], [10.47, 1.156, 15.761], [3.11, 0.215, 20.006], [8.339, 7.104, 22.005], [3.112, 5.676, 20.151], [6.888, 3.369, 19.222], [7.921, 3.333, 14.492], [8.108, 0.79, 18.036], [6.359, 3.344, 16.161], [1.165, 4.298, 19.673], [6.589, 0.739, 22.296], [6.867, 8.701, 19.442], [4.745, 2.705, 18.266], [10.089, 9.868, 23.762], [1.341, 8.575, 23.392], [4.839, 9.827, 21.811], [1.341, 1.857, 22.006], [6.588, 2.036, 17.742], [3.049, 6.713, 18.373], [4.841, 4.578, 21.811], [6.591, 2.175, 23.822], [6.59, 9.866, 23.767], [4.84, 8.573, 23.395], [2.16, 6.229, 14.177], [8.34, 1.856, 22.005], [3.089, 0.739, 22.297], [6.374, 6.985, 18.531], [1.339, 7.105, 22.004], [5.009, 9.938, 19.6], [10.089, 5.99, 22.297], [4.841, 3.324, 23.394], [0.231, 5.265, 12.949], [1.607, 7.992, 19.101], [8.171, 7.227, 15.419], [2.075, 8.408, 13.628], [3.276, 9.01, 11.971], [2.841, 1.883, 17.535], [5.847, 3.014, 13.832], [0.487, 9.483, 14.571], [10.386, 1.082, 13.278], [1.754, 4.258, 11.766], [4.739, 9.054, 16.187], [8.258, 5.273, 14.369], [1.767, 2.28, 10.106], [5.128, 0.252, 17.772], [4.412, 0.956, 13.667], [5.758, 8.045, 12.31], [6.012, 0.018, 15.113], [8.188, 1.021, 14.144], [4.816, 5.574, 18.226], [10.3, 3.332, 14.527]]}, "structure_after_r2SCAN": {"cell_angstrom": [10.5, 10.5, 29.0], "elements": "O O Si O O O O O O Si Si Si Si O O Si O Si O O O Si Si O O Si O O Si O O O O Si O Si Si O O Si O O O O O O O O Si O O O Si O O O O Si Si Si Si O Si Si O O O O O Si O O Hf O O Hf O Hf Hf O O O Hf Hf O O Hf O Hf O Hf O O O Hf O Hf O O O O O Hf O O O O O O O O O O O O O O O O Hf O O Hf Hf O O O Hf O O Hf Hf O O O Hf O O Hf Hf O Hf Hf Hf Pr O Tb Tb O Tb O O Pr O Tb O O O Tb Tb O O O O", "tags": "11001001010010001110111011101010100111100110100101100101011000010011101021212121212121112222221211111221222211121111211111121122221122221221212211111111111111111111", "positions_angstrom": [[0.885, 3.104, 17.053], [4.312, 8.364, 9.842], [0.344, 5.976, 6.104], [9.718, 9.804, 5.293], [4.034, 3.784, 10.38], [4.152, 6.838, 7.791], [7.251, 0.693, 5.177], [8.928, 5.125, 10.937], [0.529, 8.757, 7.411], [5.591, 0.462, 10.494], [0.458, 9.596, 8.783], [3.5, 6.407, 6.364], [8.483, 3.516, 10.742], [6.832, 5.11, 6.654], [0.654, 3.058, 7.836], [5.507, 4.121, 6.522], [6.802, 10.263, 9.66], [9.593, 8.572, 11.239], [7.836, 6.056, 8.832], [6.113, 8.684, 7.797], [2.901, 2.151, 12.324], [5.458, 3.404, 9.652], [7.737, 6.219, 10.438], [4.323, 5.068, 5.907], [7.277, 8.72, 13.584], [3.213, 9.524, 10.35], [4.278, 4.897, 14.838], [5.189, 3.599, 8.03], [0.494, 2.129, 9.13], [5.562, 2.706, 5.65], [6.258, 6.199, 11.042], [8.28, 10.356, 7.38], [8.57, 2.994, 12.269], [6.818, 10.139, 8.063], [4.544, 0.043, 5.261], [7.403, 10.161, 14.424], [2.652, 3.174, 11.106], [3.22, 7.074, 16.018], [9.816, 8.903, 9.646], [5.759, 1.071, 5.814], [3.595, 9.379, 7.411], [4.389, 7.39, 13.757], [5.799, 2.006, 10.37], [9.48, 6.137, 7.034], [4.065, 0.32, 9.896], [8.721, 3.647, 7.384], [3.735, 7.748, 5.402], [1.808, 9.304, 9.663], [0.486, 8.895, 5.777], [9.605, 2.585, 9.937], [8.204, 7.671, 11.092], [1.92, 6.02, 6.582], [4.563, 8.34, 8.215], [10.118, 7.562, 16.083], [1.916, 9.595, 5.332], [7.071, 3.857, 9.945], [0.292, 7.362, 5.208], [3.518, 6.285, 14.596], [4.916, 3.414, 14.872], [8.717, 0.44, 5.909], [3.476, 9.358, 5.783], [0.119, 4.393, 5.625], [10.071, 3.192, 6.62], [10.205, 2.803, 15.97], [9.642, 1.796, 5.907], [0.574, 0.648, 8.407], [0.163, 7.62, 12.05], [5.666, 10.337, 11.962], [3.796, 2.314, 15.256], [8.234, 5.179, 7.521], [9.499, 10.014, 11.9], [5.866, 0.78, 7.41], [6.446, 5.929, 21.907], [6.277, 7.459, 16.253], [4.697, 7.042, 21.616], [8.199, 10.135, 19.221], [6.444, 4.556, 23.379], [4.578, 4.13, 19.282], [1.198, 3.265, 23.007], [4.339, 8.161, 18.275], [2.948, 4.556, 23.378], [6.397, 0.624, 19.8], [8.197, 8.515, 23.003], [10.162, 6.993, 18.004], [1.199, 9.77, 21.42], [2.658, 3.126, 19.202], [8.254, 4.558, 19.326], [9.76, 3.326, 19.259], [2.946, 5.929, 21.904], [2.946, 9.806, 23.379], [9.947, 0.682, 21.903], [9.947, 4.558, 23.38], [2.947, 2.115, 23.434], [6.447, 7.365, 23.432], [1.104, 9.841, 19.253], [1.198, 4.52, 21.423], [10.252, 9.791, 16.14], [9.98, 5.859, 19.776], [6.422, 5.704, 19.822], [1.168, 5.622, 17.694], [8.31, 9.539, 15.65], [8.195, 4.52, 21.424], [8.197, 3.265, 23.007], [8.212, 6.132, 17.839], [9.947, 2.117, 23.431], [2.946, 7.364, 23.43], [4.697, 1.794, 21.616], [9.947, 7.368, 23.431], [8.635, 3.135, 16.274], [3.138, 9.907, 14.675], [9.666, 8.952, 18.306], [8.195, 9.77, 21.419], [1.365, -0.066, 17.384], [9.998, 0.444, 19.838], [10.365, 1.224, 15.6], [2.968, 0.171, 19.649], [8.196, 7.044, 21.615], [2.969, 5.622, 19.768], [6.742, 3.322, 18.918], [7.787, 3.33, 14.285], [7.985, 0.745, 17.672], [6.229, 3.322, 15.881], [1.016, 4.198, 19.194], [6.446, 0.679, 21.906], [6.724, 8.663, 19.062], [4.618, 2.69, 17.923], [9.946, 9.808, 23.373], [1.198, 8.515, 23.003], [4.696, 9.767, 21.422], [1.198, 1.796, 21.616], [6.447, 1.992, 17.446], [2.917, 6.674, 18.017], [4.698, 4.518, 21.421], [6.448, 2.115, 23.432], [6.447, 9.806, 23.378], [4.697, 8.513, 23.005], [2.058, 6.212, 13.891], [8.196, 1.796, 21.615], [2.946, 0.679, 21.907], [6.244, 6.934, 18.157], [1.196, 7.045, 21.614], [4.87, 9.885, 19.256], [9.946, 5.93, 21.907], [4.698, 3.264, 23.005], [0.121, 5.267, 12.834], [1.473, 7.932, 18.768], [8.089, 7.221, 15.124], [1.922, 8.436, 13.453], [3.14, 9.406, 11.941], [2.755, 1.787, 17.238], [5.773, 3.014, 13.546], [0.36, 9.616, 14.309], [10.301, 1.175, 13.131], [1.628, 4.334, 11.531], [4.627, 9.026, 15.948], [8.188, 5.262, 14.093], [1.785, 2.23, 10.051], [4.955, 0.248, 17.463], [4.211, 0.848, 13.443], [5.755, 8.023, 12.088], [5.892, 0.023, 14.876], [8.088, 1.077, 13.989], [4.685, 5.539, 17.859], [10.279, 3.405, 14.412]]}, "notes_on_the_results": {"known_limit": "Where our DFT code holds a lanthanide's 4f shell in the core, it uses pslibrary's PAW files with an added f projector. That projector was set by agreement with VASP, so a repeat in VASP isn't wholly independent. "}, "run_times": ["melt and quench of 2 cells with the learned potential PET-MAD, 64 runs (164 atoms): 2,642 to 5,636 s each on 4 vCPUs (AMD EPYC, Intel Xeon).", "r²SCAN relaxation in our DFT code, 128 runs (164 atoms): 145 to 1,518 s each on 16 vCPUs (AMD EPYC, Intel Xeon).", "HSE06 single point in our DFT code, 4 runs (164 atoms): 459 to 726 s each on 16 vCPUs (AMD EPYC)."]}